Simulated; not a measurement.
{"formula": "AgNbO3", "space_group": "Pbcm", "property": "relaxed structure and ground state", "method": {"name": "PBE", "program": "VASP 6.6.1", "in_general": "The crystal is relaxed with density functional theory in VASP, a plane-wave PAW code, using PBE, a GGA functional, with spin. DFT starts from a learned potential's guess (PET-MAD or PET-OMat) where that lies near the starting structure, and from the starting structure too where the guess goes far. A few collinear magnetic orders are tried wherever a moment survives, and the relaxation keeps the starting symmetry unless such an order lowers it. All this is at 0 K, for perfectly ordered crystals, without zero-point energy, spin–orbit coupling, a Hubbard U or long-range dispersion forces. VASP gives the energies, forces and stresses, and our own optimiser moves the atoms and the cell, with the stress corrected for the finite cutoff."}, "structure": {"cell": {"a": 5.645, "b": 5.714, "c": 15.657}, "sites": [["Ag", "4c", 0.2398, 0.25, 0], ["Ag", "4d", 0.2349, 0.2166, 0.25], ["Nb", "8e", 0.2576, 0.7138, 0.125], ["O", "4c", 0.8075, 0.25, 0], ["O", "4d", 0.3017, 0.7723, 0.25], ["O", "8e", 0.0447, 0.0352, 0.6394], ["O", "8e", 0.4617, 0.0415, 0.1105]], "relaxed_in": "PBE", "starting_structure": "a measured one from the Crystallography Open Database", "before_relaxation": {"space_group": "Pbcm", "cell": {"a": 5.546, "b": 5.603, "c": 15.636}, "sites": [["Ag", "4c", 0.2445, 0.25, 0], ["Ag", "4d", 0.2423, 0.2274, 0.25], ["Nb", "8e", 0.2548, 0.7234, 0.125], ["O", "4c", 0.8043, 0.25, 0], ["O", "4d", 0.3022, 0.7664, 0.25], ["O", "8e", 0.0334, 0.0273, 0.6387], ["O", "8e", 0.4662, 0.0364, 0.1113]]}}, "values": {"volume_Å3_per_atom": 12.62, "density_g_per_cm3": 6.54, "formation_energy_eV_per_atom": -1.843, "band_gap_eV": 1.91, "least_direct_gap_eV": 1.95, "magnetic_order": "none"}, "measured": ["Measured at 292 K: a = 5.546 Å, b = 5.603 Å and c = 15.636 Å (Fábry et al., Acta Crystallographica C, 2000; COD 1100916). The relaxed volume is 3.9% larger. In the measured cell, the relaxed fractional coordinates put every atom within 0.08 Å of its measured place."], "notes_on_the_results": {"notes": ["Relaxed AgNbO₃: space group Pbcm, 40 atoms in the primitive cell, 12.62 Å³ per atom, 6.54 g/cm³", "Neighbours: Ag1 has 9 O at 2.44 to 2.93 Å [3 more O at 3.16 to 3.20 Å]. Ag2 has 8 O at 2.48 to 2.75 Å [1 more O at 3.05 Å]. Nb has 6 O at 1.88 to 2.24 Å [NbO₆ octahedron, uneven bonds, angles 82 to 99°]. O1 has 2 Nb at 2.00 Å (159° apart) and 3 Ag (1 at 2.44 and 2 at 2.87 Å). O2 has 2 Nb at 2.00 Å (156° apart) and 2 Ag at 2.57 and 2.64 Å. O3 and O4 have 2 Nb (1 at 1.88 and 1 at 2.21 to 2.24 Å) and 3 Ag at 2.45 to 2.93 Å. The shortest Ag–Nb distance is 3.30 Å, Ag–Ag 3.90 Å and Nb–Nb 3.91 Å.", "Formation energy: −1.843 eV per atom, from fcc Ag (space group Fm-3m), bcc Nb (space group Im-3m) and O₂ molecules.", "Magnetism: no moments survive from a start with parallel spins.", "Band gap (PBE): 1.91 eV, indirect, from a point near k = (0.4, 0.13, 0) to a point near k = (0.48, 0.47, 0). The least direct gap is 1.95 eV, at a point near k = (0.5, 0.46, 0). Here k is in the reciprocal axes of the conventional cell."]}, "run_times": {"this_calculation": ["The learned potential PET-MAD, first guess at the structure, which DFT may not use (40 atoms): 9 s on 4 vCPUs (AMD EPYC).", "VASP, PBE single point, 2 runs (40 atoms): 7.3 min (50 k-points) and 12 min (12 k-points, spin-polarised, light settings) on 32 vCPUs (Intel Xeon).", "The learned potential PET-OMat, finite-difference Hessian to precondition DFT's relaxation (40 atoms): 12 s on 4 vCPUs (AMD EPYC).", "VASP, PBE relaxation (40 atoms, 12 k-points, 5 steps): 20 min on 32 vCPUs (Intel Xeon).", "VASP, PBE single point with band energies (40 atoms, 18 k-points, bands at 162 k-points): 41 min on 32 vCPUs (Intel Xeon).", "Together these used 42 vCPU-hours."]}}